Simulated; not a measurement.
{"formula": "Si2ON2", "space_group": "Cmc2_1", "property": "point defect", "of": {"defect": "Al on Si's site"}, "method": {"name": "HSE06 supercell at one k-point, with the atoms relaxed from where r²SCAN left them after a search in PBEsol, and corrected for its size, with r²SCAN's changes of energy in a larger supercell of 160 atoms", "program": "VASP 6.6.1, with our DFT code for the band gap and the permittivities, and pydefect 0.10.1 for the correction", "known_error": "Only two deep acceptors' levels were checked, which were 0.06 and 0.13 eV deeper than measured; it binds localised holes less deeply than our study in r²SCAN, by up to 2 eV in the widest gaps; those tests had no larger supercell and no relaxation in the hybrid."}, "notes": ["Charges from +1 to −1 were calculated, in a supercell of 80 atoms whose images lie 10.5 Å apart. There, at one mean-value k-point, away from Γ, VASP relaxed 16 defect structures with PBEsol, and then, with r²SCAN, the best at each charge that the defect held. A relaxation stops, often at its first step in the second functional, once it is predicted to gain under 4 meV more in the first or 8 meV in the second, and that gain is counted. One that runs out of steps may have up to 50 meV left. The size correction (after Kumagai and Oba) uses a static permittivity of 5.3 to 6.4 by axis.", "VASP then relaxed the perfect cell and four of the defect's structures in HSE06, on the same lattice. The perfect cell's atoms moved by up to 0.03 Å, which gained 0.02 eV, and the defect's structures were given the same moves beforehand. The valence-band top is the perfect cell's highest level, moved by r²SCAN's step from its k-point to the true top. The gap of 6.59 eV is HSE06's by our DFT code on r²SCAN's structure, less the 0.02 eV by which relaxing narrowed it at the cell's k-point.", "Only the nearest neighbours are listed, so longer bonds may be left out.", "The remaining notes are on the crystal's structure and ground state.", "The gap in r²SCAN is typically 20 to 30% too narrow, by our tests."], "caution": "Some of these results are doubtful; see the notes after them.", "values": {"host_band_gap_eV": 6.59, "stable_charges": [0, -1], "further_charges_may_be_stable": true, "transition_levels": [{"charges": "0/-1", "above_valence_band_eV": 0.75, "below_conduction_band_eV": 5.83}], "capture_of_a_carrier": {"charge_before": 0, "captures": "electron", "zero_phonon_line_eV": 5.83, "relaxation_energy_eV": 1.06, "mean_phonon_energy_meV": 95, "huang_rhys_factor": 11.1, "classical_barrier_to_nonradiative_capture_eV": 5.36, "emission_peak_if_radiative_eV": 4.77, "emission_width_at_300_K_eV": 0.77}}, "structure": {"cell": {"a": 8.885, "b": 5.501, "c": 4.856}, "sites": [["Si", "8b", 0.1768, 0.1506, 0], ["O", "4a", 0, 0.2108, 0.0513], ["N", "8b", 0.2183, 0.1241, 0.6552]], "relaxed_in": "r²SCAN", "starting_structure": "a measured one from the Crystallography Open Database"}, "ground_state": {"method": "r²SCAN", "program": "our DFT code", "energy_above_hull_meV_per_atom": 0, "magnetic_order": "none"}, "notes_on_the_results": {"notes": ["With r²SCAN, VASP also relaxed the states that are stable or nearly so in a larger supercell, of 160 atoms whose images lie 13.2 Å apart, and corrected them likewise. That changed their energies by −0.01 eV at 0 and −0.05 eV at −1. HSE06 wasn't run in that cell, and its energies at those charges are given the same changes.", "As the Fermi level rises through the gap, the defect's charge goes from 0 to −1. (0/−1) lies 0.75 eV above the valence-band top and 5.83 eV below the conduction-band bottom. No positive state was found to be stable in the gap (but no starting structure put a second hole into the first one's distortion).", "Counting from the valence-band top, the study from r²SCAN's energies, in HSE06's gap of 6.61 eV on r²SCAN's structure, has (0/−1) at 1.43 eV. That study's energy at a charge of 0 isn't plain r²SCAN's, whose self-interaction tends to spread a carrier. The trapped hole's energy is taken from its orbital, as calculated in the same structure without that carrier.", "At a charge of −1, it has 1 O at 1.72 Å and 3 N at 1.83 Å, where Si had 1 O at 1.62 Å and 3 N at 1.72 Å. At a charge of 0, with one unpaired electron and 71% of the atoms' spin on one N, it has 1 O at 1.69 Å and 3 N at 1.80 to 1.92 Å, where Si had 1 O at 1.62 Å and 3 N at 1.72 Å.", "The defect's own relaxation in HSE06 gained 0.01 eV at 0 and 0.00 eV at −1. With self-interaction taken out, the study in r²SCAN traps a hole 1.43 eV from the valence-band top, at a charge of 0. Methods can differ by half an eV or more on such a carrier, even on one structure.", "At a charge of 0 the defect can capture an electron from the conduction-band bottom, which frees 5.83 eV. The atoms then move, by 1.3 amu^½ Å in mass-weighted distance, and give 1.06 eV to phonons, so the emission peaks at 4.77 eV. Of that relaxation, 0.30 eV is the correction for the cell's size, mostly for the ions' polarisation beyond it. The motion and its forces are only those within the cell. By the forces that set off that motion, the phonons' mean energy is 95 meV, and so the Huang–Rhys factor is 11. That makes the band 0.75 eV wide at half its height in the cold, and 0.77 eV at 300 K. The two states' parabolas cross 5.4 eV up, which is the classical barrier to capture without light. Any error in HSE06's gap passes into these energies. Stiff modes rule the phonons' mean energy, so the Huang–Rhys factor is a lower bound. In our one test, HSE06 put the emission of C in GaN 0.6 eV too low.", "These further numbers aren't settled. A state at a charge of +1 isn't counted, since a carrier is held only weakly or loosely, and a distortion that wasn't calculated might trap it. If it is counted, then by HSE06's own states, at +1, 0 and −1, the uncounted state at a charge of +1 misses being stable by 0.41 eV. The energy of so spread a hole depends on the cell. At its one k-point, the perfect crystal's highest filled level lies 0.10 eV below the valence-band top, and the hole gains up to 0.14 eV by exchange with itself.", "HSE06 often makes so wide a gap too narrow, by a few tenths of an eV or, in the widest, by over 2 eV, so levels may lie further from one edge or both than is given, and one just inside the true gap may be missed."]}, "run_times": {"this_property": ["Our DFT code, r²SCAN single point (10 atoms, 72 k-points): 4 s on 4 vCPUs (AMD EPYC).", "Our DFT code, HSE06 single point with band energies (10 atoms, 60 k-points, bands at 2 k-points): 28 s on 16 vCPUs (AMD EPYC).", "Our DFT code, r²SCAN single point with band energies (10 atoms, 180 k-points, bands at 4 k-points): 5 s on 4 vCPUs (AMD EPYC).", "Our DFT code, r²SCAN DFPT Γ-point phonons, permittivity and Born charges with their ground state (10 atoms, 72 k-points, further k-points of its own for the field's response): 14 s on 16 vCPUs (AMD EPYC).", "pydefect, finite-size charge corrections, 28 runs: 2 to 3 s each on 4 vCPUs, summing to 57 s.", "Its runs, timed or not, include those on the perfect crystal, and the semilocal search for the defect's structures."]}}